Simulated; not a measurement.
{"formula": "CrFe3Pd6", "space_group": "P2_1/m", "property": "electric field gradients and quadrupole couplings", "method": {"name": "r²SCAN", "program": "our DFT code", "known_error": "In our tests on 74 crystals, none a known magnet or with a U, 83 quadrupole couplings lay typically 10% from the measured ones, but small ones can be far off, and in four salts with nearly degenerate d orbitals Fe's Mössbauer splittings were mostly 1.6 to 3 times too large."}, "notes": ["The gradients are for atoms at rest. Vzz is the tensor's principal value of largest size. A coupling is the size of eQVzz/h, for the isotope's tabulated quadrupole moment Q (Stone, IAEA, INDC(NDS)-0833, 2021). A site's number counts its element's sites in the structure's order.", "The remaining notes are on the crystal's structure and ground state.", "r²SCAN puts the magnetic metals Cr, Fe and Co too low in energy beside many of their compounds, so one that has been made can seem unstable, most of all where that element is among its competing phases.", "r²SCAN can give a metal moments that are too large, or that the real one lacks, and can choose the wrong order."], "caution": "Some of these results are doubtful; see the notes after them.", "structure": {"cell": {"a": 7.197, "b": 4.451, "c": 9.507, "beta": 110.41}, "sites": [["Cr", "2e", 0.1105, 0.25, 0.0759], ["Fe", "2e", 0.3201, 0.25, 0.8718], ["Fe", "2e", 0.7064, 0.25, 0.4663], ["Fe", "2e", 0.9006, 0.25, 0.2817], ["Pd", "2e", 0.1045, 0.25, 0.5723], ["Pd", "2e", 0.297, 0.25, 0.37], ["Pd", "2e", 0.5091, 0.25, 0.6703], ["Pd", "2e", 0.5103, 0.25, 0.1697], ["Pd", "2e", 0.7153, 0.25, 0.9807], ["Pd", "2e", 0.925, 0.25, 0.7767]], "relaxed_in": "r²SCAN", "starting_structure": "a calculated one from the Alexandria database"}, "values": {"sites": {"Cr": {"Vzz_1e21_V_per_m2": 0.88, "asymmetry": 0.28, "isotope": "53Cr", "quadrupole_coupling_size_MHz": 3.18, "highest_NQR_line_MHz": 1.61}, "Fe1": {"Vzz_1e21_V_per_m2": 1.87, "asymmetry": 0.72}, "Fe2": {"Vzz_1e21_V_per_m2": -3.6, "asymmetry": 0.53}, "Fe3": {"Vzz_1e21_V_per_m2": -5.42, "asymmetry": 0.31}, "Pd1": {"Vzz_1e21_V_per_m2": -2.33, "asymmetry": 0.75, "isotope": "105Pd", "quadrupole_coupling_size_MHz": 37.1, "highest_NQR_line_MHz": 10.2}, "Pd2": {"Vzz_1e21_V_per_m2": 3.34, "asymmetry": 0.28, "isotope": "105Pd", "quadrupole_coupling_size_MHz": 53.3, "highest_NQR_line_MHz": 15.7}, "Pd3": {"Vzz_1e21_V_per_m2": 1.6, "asymmetry": 0.26, "isotope": "105Pd", "quadrupole_coupling_size_MHz": 25.5, "highest_NQR_line_MHz": 7.54}, "Pd4": {"Vzz_1e21_V_per_m2": 4.11, "asymmetry": 0.4, "isotope": "105Pd", "quadrupole_coupling_size_MHz": 65.7, "highest_NQR_line_MHz": 19.1}, "Pd5": {"Vzz_1e21_V_per_m2": -2.84, "asymmetry": 0.16, "isotope": "105Pd", "quadrupole_coupling_size_MHz": 45.4, "highest_NQR_line_MHz": 13.5}, "Pd6": {"Vzz_1e21_V_per_m2": -2.57, "asymmetry": 0.18, "isotope": "105Pd", "quadrupole_coupling_size_MHz": 41.0, "highest_NQR_line_MHz": 12.2}}}, "ground_state": {"method": "r²SCAN", "program": "our DFT code", "energy_above_hull_meV_per_atom": 54, "magnetic_order": "ferrimagnetic", "kind_of_order_is_decided_in_this_method": false}, "notes_on_the_results": {"notes": ["At Cr, a coarser mesh of k-points changes the gradient by 6%.", "By Löwdin's projections, Cr's d orbitals hold 4.91 electrons, and dxy + dx²−y² − (dxz + dyz)/2 − dz² is +0.02, with z along the axis of Vzz. These counts move charge from anions to cations, so they compare only between sites with like neighbours, and to about 0.03 electron. A positive imbalance makes Vzz more positive, but uneven p orbitals, which aren't counted, often outweigh it.", "The gradient at Pd1, Pd2, Pd3, Pd4, Pd5 and Pd6 is what is left of large parts that cancel. In our repeats of gradients over 0.3 × 10²¹ V/m² that passed our other checks, our DFT code's and VASP's sizes differed by over a quarter at 3 of 36 sites of Pd and 12 of 55 of Pt.", "At Fe1, Fe2, Fe3, Pd1, Pd2, Pd3, Pd4, Pd5 and Pd6, a coarser mesh of k-points may change the gradient by up to a quarter, or by 0.04 × 10²¹ V/m² where it is small.", "The gradients are those of the magnetic state, whose order, uneven filling of the orbitals or slight distortion can give a site a gradient or an asymmetry that the structure's symmetry forbids. Where it makes a site's atoms differ, the largest is given. Vzz runs from +0.63 to +0.88 at Cr, from +0.47 to +1.87 at Fe1, from −3.60 to −3.08 at Fe2, from −5.42 to −4.69 at Fe3, from −2.33 to −1.99 at Pd1, from +3.18 to +3.34 at Pd2, from +3.78 to +4.11 at Pd4, from −2.84 to +2.45 at Pd5 and from −2.57 to −2.44 at Pd6. An NQR line leaves out the hyperfine field of that order, which would split it.", "The remaining notes are on the crystal's structure and ground state.", "The magnetic order is undecided, since the lowest states are too close to rank with confidence.", "A non-collinear magnetic order, of which none was calculated, is likely to be lower.", "In its magnetic order, a distortion shifts atoms by up to 0.04 Å, which is averaged out in the structure that is given."]}, "run_times": {"this_property": ["Our DFT code, r²SCAN single point with electric field gradients, 2 runs (20 atoms, spin-polarised): 6.2 min (320 k-points) and 15 min (700 k-points) on 16 vCPUs (Intel Xeon).", "Our DFT code, r²SCAN single point (20 atoms, 336 k-points, spin-polarised): 12 min on 16 vCPUs (Intel Xeon).", "Together these used 8.9 vCPU-hours."]}}